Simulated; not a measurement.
{"material": "amorphous SiO₂/largely crystalline HfO₂ with an oxide layer of 50% Ge and 50% Rb, at 3.6×10¹⁴ cations/cm²", "family": "thinner and thicker dipole layers between amorphous silica and largely crystalline hafnia", "design": {"dopant": "Rb", "codopant": "Ge", "share": 50, "cations": 4}, "added_cations_1e14_per_cm2": {"Ge": 1.81, "Rb": 1.81}, "method": "Learned potentials made this structure. NEP89 quenched the two films, and PET-MAD relaxed them, and then, with every mass set to 25 u, melted the middle of the stack at 5000 K, held it at 3200 K for 4.5 ps, cooled it to 1400 K in 9 ps and then to 100 K, and relaxed it. r²SCAN at 500 eV (PAW, Γ point, dipole correction) then relaxed it for up to 12 steps, towards 0.12 eV/Å. Atoms tagged 0 stayed where the potentials put them, and those tagged 2 moved as one body. The undoped stacks' and crystalline oxides' values were calculated beforehand in the DFT code, with the same PAW files. A threshold shift is the vacuum step of a blank, which is the same stack with a layer of HfO₂, less this stack's. The blank's layer has as many cations as this one. What HSE06 adds to the blank is taken from a blank with eight. No cell was tested for whether bonds still join the silica to the hafnia.", "check_against_measurements": "At this dose the method failed its check. With La, Al and Y, mean shifts from the blank were 0.165 V off, where predicting no shift gives 0.166, though the three came out in the measured order. From the stack with no layer, which wasn't the check's zero, they were 0.05 V off. The measured values were interpolated or scaled from other doses, and the other elements and quantities are unchecked at this one. No measured shift was compared for Ge. No measured shift was compared for Rb.", "limits": "There is no silicon channel, gate metal or fixed charge, and the layer was put at the interface by hand. The potentials have no explicit long-range electrostatics. PET-MAD's energies favour large dipoles more than r²SCAN's do, so it probably exaggerates differences between layers. The slab's free faces can set its gap. The melt's height is fixed by an assumed volume for each oxide, which the added thickness mostly repeats.", "note": "This is one small glass. Its step scatters from glass to glass by 0.6 to 1.2 V, depending on the layer, so only the mean of many is a prediction. A state's shares are as the DFT code divides it among the atoms, and another division would give other shares.", "zero_of_the_shifts": "The blank only adds HfO₂ to HfO₂, which should shift nothing, yet its vacuum step lies 0.21 ± 0.05 V from that of the stack with no layer, for an unknown cause. So the zero of these shifts is unsure by about that much, and those from the blank were mostly more negative than the measured ones.", "threshold_shift_of_all_cells_V": {"mean": -0.811, "standard_error": 0.086, "cells": 125, "mean_from_the_stack_with_no_layer": -0.596}, "r2SCAN": {"vacuum_step_hafnia_less_silica_eV": 0.845, "slab_gap_eV": 3.683, "highest_filled_state_shares": {"O": 0.95, "Si": 0.0, "Hf": 0.05, "Ge": 0.0, "Rb": 0.0}, "lowest_empty_state_shares": {"O": 0.69, "Si": 0.25, "Hf": 0.01, "Ge": 0.04, "Rb": 0.01}, "threshold_shift_V": -1.768, "largest_force_left_eV_per_angstrom": 0.241, "dopants": {"Ge": {"effective_coordination_number": 3.98, "oxygen_bond_angstrom": 1.763, "share_of_its_oxygens_on_Si": 0.38, "share_of_its_oxygens_on_Hf": 0.62}, "Rb": {"effective_coordination_number": 6.27, "oxygen_bond_angstrom": 2.851, "share_of_its_oxygens_on_Si": 0.57, "share_of_its_oxygens_on_Hf": 0.64}}, "Si_O_Si_bridges": 43, "oxygens_on_one_Si": 10, "O_O_bonds": 0}, "structure_from_the_learned_potentials": {"cell_angstrom": [10.5, 10.5, 28.0], "elements": "O O Si Si Si O O O Si O O Si O O Si O Si O Si Si O O O O O Si O Si O O O O Si O Si Si O O Si O O O O Si O O O O O O Si O O Si O O O O O O Si O Si O Si Si O O O Si Si O O O O O O O Hf O O Hf O Hf O Hf Hf O Hf O Hf Hf O O Hf O O O Hf O O O O O O Hf O O Hf O O Hf O O Hf O Hf O Hf O Hf Hf Hf O Hf O Hf O O O Hf O O O O O O O O O Hf O O Hf Ge O Ge O O Rb O Rb O", "tags": "111000111001100110111010000111100000001000100111101011110011111010111000221111211121221112211211222122211221112111112111122122111212121122111112111111111", "positions_angstrom": [[5.963, 0.345, 11.017], [9.701, 0.758, 10.607], [0.927, 6.513, 11.072], [5.177, 0.056, 6.872], [10.236, 8.836, 7.257], [8.065, 0.122, 8.571], [3.133, 3.514, 12.239], [1.578, 1.756, 10.362], [6.28, 0.934, 12.498], [1.141, 4.42, 7.651], [4.697, 5.555, 5.691], [1.557, 3.792, 12.602], [6.105, 10.162, 13.589], [2.021, 5.082, 5.286], [1.091, 3.98, 6.085], [1.802, 7.582, 11.93], [4.917, 8.97, 13.733], [6.965, 6.523, 6.834], [9.084, 10.041, 9.698], [4.825, 4.892, 9.524], [1.245, 6.436, 9.476], [5.476, 10.496, 8.434], [8.114, 6.749, 9.251], [4.266, 1.364, 6.472], [8.49, 2.088, 6.842], [3.159, 6.142, 5.817], [2.283, 10.496, 5.501], [4.88, 0.403, 9.846], [1.06, 4.988, 11.596], [0.46, 2.517, 12.367], [5.105, 6.279, 10.42], [9.384, 10.019, 6.461], [2.674, 8.983, 6.015], [4.204, 9.258, 6.592], [2.622, 1.268, 6.485], [8.585, 3.684, 6.498], [8.774, 4.814, 7.678], [2.877, 6.382, 7.404], [2.724, 1.09, 9.518], [6.706, 0.15, 6.265], [2.934, 7.616, 5.133], [1.292, 8.655, 6.846], [1.108, 10.341, 12.143], [8.154, 0.487, 6.992], [1.854, 2.555, 5.906], [9.877, 9.646, 14.318], [3.225, 4.708, 9.326], [4.26, 1.035, 16.38], [5.362, 3.776, 10.59], [9.471, 7.399, 7.065], [4.745, 3.62, 12.125], [7.084, 4.106, 5.907], [7.351, 6.617, 11.723], [0.555, 1.166, 11.453], [4.154, 1.866, 9.609], [5.334, 7.598, 12.954], [10.009, 3.853, 5.652], [5.543, 4.683, 8.055], [4.709, 8.866, 15.333], [8.332, 8.968, 10.676], [8.406, 7.344, 10.722], [5.364, 5.01, 12.751], [5.111, 4.761, 16.867], [2.164, 1.002, 8.044], [5.738, 6.394, 11.956], [2.068, 5.464, 8.467], [1.283, 4.268, 14.079], [3.4, 10.174, 10.057], [5.393, 2.266, 12.737], [8.352, 6.4, 7.697], [6.032, 5.204, 6.581], [10.206, 9.215, 8.838], [9.293, 3.302, 21.223], [1.787, 10.162, 20.604], [10.012, 5.227, 19.022], [0.359, 8.528, 19.006], [7.698, 9.292, 16.161], [4.051, 3.899, 16.026], [3.23, 8.563, 21.052], [7.886, 9.024, 19.108], [1.886, 1.714, 18.974], [8.299, 0.224, 14.484], [9.872, 8.646, 22.867], [5.872, 3.706, 20.045], [1.818, 1.568, 22.529], [2.999, 1.526, 20.866], [5.83, 10.434, 16.591], [4.918, 5.689, 20.05], [3.5, 2.457, 17.441], [4.047, 3.344, 21.018], [8.604, 1.383, 21.018], [0.559, 10.417, 18.934], [9.489, 4.819, 15.608], [6.728, 4.719, 21.763], [5.835, 0.036, 19.906], [9.517, 1.619, 15.288], [9.684, 6.996, 20.982], [7.13, 7.709, 22.794], [5.855, 6.583, 21.842], [1.917, 8.938, 14.548], [9.798, 10.138, 20.727], [1.422, 3.518, 20.729], [1.899, 8.614, 22.682], [6.706, 1.97, 20.554], [1.574, 1.598, 15.141], [0.544, 6.889, 22.442], [1.641, 6.778, 20.744], [6.85, 0.782, 18.196], [5.686, 7.225, 18.869], [2.17, 4.994, 19.041], [1.81, 4.993, 22.752], [0.826, 10.413, 15.567], [5.21, 9.133, 18.053], [7.115, 1.289, 15.77], [8.56, 1.474, 17.315], [4.676, 6.325, 17.257], [8.638, 5.206, 20.984], [9.489, 3.223, 17.423], [0.655, 3.498, 18.836], [7.21, 6.919, 17.596], [0.975, 6.728, 18.635], [2.941, 5.139, 21.043], [0.43, 3.351, 22.423], [1.867, 6.975, 16.856], [8.3, 8.506, 21.389], [9.814, 1.386, 22.711], [3.255, 8.276, 17.04], [7.581, 4.426, 19.209], [4.4, 1.386, 19.189], [7.297, 10.299, 21.387], [0.295, 3.266, 15.531], [9.834, 5.177, 22.764], [9.936, 10.494, 17.183], [5.314, 8.354, 20.605], [7.288, 6.838, 20.364], [3.765, 9.579, 12.764], [3.86, 6.729, 22.104], [4.226, 10.487, 21.29], [7.836, 1.213, 12.743], [1.994, 9.858, 17.208], [8.456, 5.181, 17.297], [3.151, 7.954, 19.05], [9.627, 1.564, 19.229], [0.606, 10.236, 22.317], [8.346, 8.309, 17.566], [9.616, 7.123, 17.216], [2.094, 9.087, 12.84], [1.572, 3.393, 17.062], [9.859, 6.9, 11.26], [0.042, 6.887, 14.528], [6.682, 4.642, 16.491], [8.449, 3.57, 11.011], [4.949, 3.761, 18.23]]}, "structure_after_r2SCAN": {"cell_angstrom": [10.5, 10.5, 28.0], "elements": "O O Si Si Si O O O Si O O Si O O Si O Si O Si Si O O O O O Si O Si O O O O Si O Si Si O O Si O O O O Si O O O O O O Si O O Si O O O O O O Si O Si O Si Si O O O Si Si O O O O O O O Hf O O Hf O Hf O Hf Hf O Hf O Hf Hf O O Hf O O O Hf O O O O O O Hf O O Hf O O Hf O O Hf O Hf O Hf O Hf Hf Hf O Hf O Hf O O O Hf O O O O O O O O O Hf O O Hf Ge O Ge O O Rb O Rb O", "tags": "111000111001100110111010000111100000001000100111101011110011111010111000221111211121221112211211222122211221112111112111122122111212121122111112111111111", "positions_angstrom": [[5.783, -0.154, 11.062], [9.529, 0.612, 10.712], [0.825, 6.365, 11.079], [5.177, 0.056, 6.872], [10.236, 8.836, 7.257], [8.065, 0.122, 8.571], [3.039, 3.311, 12.231], [1.437, 1.288, 10.39], [6.118, 0.587, 12.468], [1.141, 4.42, 7.651], [4.697, 5.555, 5.691], [1.468, 3.634, 12.6], [5.872, 9.891, 13.631], [2.021, 5.082, 5.286], [1.091, 3.98, 6.085], [1.646, 7.446, 11.962], [4.689, 8.71, 13.728], [6.965, 6.523, 6.834], [9.016, 9.958, 9.708], [4.787, 4.786, 9.492], [1.218, 6.378, 9.498], [5.476, 10.496, 8.434], [8.027, 6.709, 9.231], [4.266, 1.364, 6.472], [8.49, 2.088, 6.842], [3.159, 6.142, 5.817], [2.283, 10.496, 5.501], [4.771, 0.066, 9.852], [1.055, 4.863, 11.606], [0.382, 2.382, 12.347], [5.047, 6.143, 10.405], [9.384, 10.019, 6.461], [2.674, 8.983, 6.015], [4.204, 9.258, 6.592], [2.622, 1.268, 6.485], [8.585, 3.684, 6.498], [8.774, 4.814, 7.678], [2.877, 6.382, 7.404], [2.617, 0.749, 9.535], [6.706, 0.15, 6.265], [2.934, 7.616, 5.133], [1.292, 8.655, 6.846], [0.858, 10.198, 12.378], [8.154, 0.487, 6.992], [1.854, 2.555, 5.906], [9.676, 9.257, 14.344], [3.192, 4.637, 9.276], [4.024, 0.69, 16.298], [5.223, 3.582, 10.479], [9.471, 7.399, 7.065], [4.635, 3.366, 11.998], [7.084, 4.106, 5.907], [7.238, 6.542, 11.752], [0.377, 0.979, 11.534], [4.001, 1.508, 9.938], [5.106, 7.346, 12.942], [10.009, 3.853, 5.652], [5.543, 4.683, 8.055], [4.461, 8.544, 15.308], [8.282, 8.836, 10.644], [8.316, 7.213, 10.727], [5.311, 4.752, 12.657], [4.846, 4.428, 16.758], [2.164, 1.002, 8.044], [5.638, 6.206, 11.938], [2.068, 5.464, 8.467], [1.16, 4.054, 14.097], [3.316, 9.764, 9.766], [5.317, 1.998, 12.589], [8.352, 6.4, 7.697], [6.032, 5.204, 6.581], [10.206, 9.215, 8.838], [8.969, 2.984, 21.152], [1.463, 9.845, 20.533], [9.705, 4.926, 18.954], [0.003, 8.223, 18.886], [7.41, 8.914, 16.084], [3.808, 3.545, 15.906], [2.906, 8.245, 20.981], [7.591, 8.679, 19.028], [1.566, 1.399, 18.901], [8.098, -0.168, 14.502], [9.548, 8.329, 22.796], [5.544, 3.379, 19.971], [1.494, 1.25, 22.458], [2.675, 1.208, 20.795], [5.588, 10.1, 16.544], [4.595, 5.368, 19.974], [3.23, 2.12, 17.331], [3.723, 3.027, 20.947], [8.28, 1.066, 20.947], [0.224, 10.114, 18.888], [9.203, 4.481, 15.488], [6.404, 4.401, 21.692], [5.511, -0.273, 19.858], [9.324, 1.332, 15.137], [9.36, 6.679, 20.91], [6.806, 7.392, 22.723], [5.531, 6.265, 21.771], [1.751, 8.691, 14.633], [9.474, 9.82, 20.656], [1.098, 3.201, 20.658], [1.575, 8.296, 22.611], [6.374, 1.65, 20.51], [1.414, 1.337, 15.194], [0.22, 6.571, 22.371], [1.317, 6.46, 20.673], [6.574, 0.463, 18.154], [5.373, 6.89, 18.802], [1.869, 4.701, 18.983], [1.486, 4.676, 22.681], [0.572, 10.157, 15.561], [4.91, 8.817, 17.991], [6.911, 0.967, 15.73], [8.266, 1.224, 17.298], [4.405, 5.976, 17.176], [8.313, 4.888, 20.912], [9.273, 2.933, 17.327], [0.383, 3.213, 18.777], [6.915, 6.563, 17.54], [0.679, 6.43, 18.578], [2.617, 4.821, 20.972], [0.106, 3.033, 22.352], [1.577, 6.702, 16.794], [7.976, 8.188, 21.318], [9.49, 1.068, 22.639], [2.945, 8.02, 16.972], [7.269, 4.073, 19.094], [4.096, 1.096, 19.111], [6.973, 9.982, 21.315], [0.136, 2.965, 15.477], [9.51, 4.859, 22.692], [9.618, 10.25, 17.093], [4.99, 8.036, 20.534], [6.961, 6.514, 20.289], [3.55, 9.376, 12.777], [3.536, 6.412, 22.033], [3.901, 10.169, 21.219], [7.664, 0.813, 12.758], [1.676, 9.594, 17.201], [8.182, 4.866, 17.23], [2.814, 7.658, 18.971], [9.295, 1.263, 19.166], [0.282, 9.918, 22.245], [8.05, 7.948, 17.504], [9.317, 6.765, 17.117], [1.881, 8.902, 12.925], [1.344, 3.156, 17.021], [9.754, 6.713, 11.254], [-0.078, 6.587, 14.531], [6.42, 4.313, 16.332], [7.747, 3.595, 13.531], [4.686, 3.429, 18.115]]}, "run_times": ["melt and quench of 2 cells with the learned potential PET-MAD, 64 runs (153 atoms): 1,929 to 5,661 s each on 4 vCPUs (AMD EPYC, Intel Xeon).", "r²SCAN relaxation, 128 runs (153 atoms): 96 to 841 s each on 16 vCPUs (AMD EPYC, Intel Xeon).", "HSE06 single point, 4 runs (153 atoms): 446 to 728 s each on 16 vCPUs (AMD EPYC, Intel Xeon)."]}